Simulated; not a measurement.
{"formula": "La10Se19", "space_group": "P4_2/n", "property": "Bader charges", "method": {"name": "r²SCAN+rVV10, with Bader's analysis of the density", "program": "our DFT code", "known_error": "In our tests on over 100 crystals, our DFT code's and VASP's mean charges of an element differed by 0.01 e in the median, and by about 0.3 e at most, in perchlorates, where our DFT code's match a calculation with all the electrons."}, "notes": ["Sites are numbered by element in the order of the structure's list, and are given only where an element's atoms differ by 0.05 e or more.", "A Bader charge is not an oxidation state: in a salt it's usually smaller, and in an alloy it also counts how the atoms share the space.", "Our own script averages the atoms' charges, and gives any maximum of the density on a bond between two like atoms of a non-metal or metalloid to those atoms."], "caution": "The crystal's structure or ground state is in some doubt; see the notes after the results.", "values": {"mean_charges_e": {"La": 1.83, "Se": -0.96}, "charges_of_unlike_sites_e": {"Se1": -1.01, "Se2": -1.22, "Se3": -0.62, "Se4": -1.22, "Se5": -1.22, "Se6": -0.65}, "mean_basin_volumes_Å3": {"La": 21.1, "Se": 29.2}}, "structure": {"origin_choice": 2, "cell": {"a": 9.462, "c": 17.107}, "sites": [["La", "4e", 0.75, 0.25, 0.1153], ["La", "8g", 0.043, 0.1528, 0.3795], ["La", "8g", 0.0543, 0.1482, 0.8964], ["Se", "2a", 0.25, 0.25, 0.25], ["Se", "4e", 0.75, 0.25, 0.4341], ["Se", "8g", 0.028, 0.6786, 0.2504], ["Se", "8g", 0.0486, 0.1522, 0.0736], ["Se", "8g", 0.0525, 0.1488, 0.5631], ["Se", "8g", 0.0708, 0.6145, 0.7492]], "relaxed_in": "r²SCAN+rVV10", "starting_structure": "a calculated one from the Materials Project"}, "ground_state": {"method": "r²SCAN+rVV10", "program": "our DFT code", "energy_above_hull_meV_per_atom": 0, "magnetic_order": "none"}, "notes_on_the_results": {"notes": ["The remaining notes are on the crystal's structure and ground state.", "At its size, the gap in r²SCAN+rVV10 is typically 20 to 40% too narrow, by our tests, and can be under half the real one."]}, "run_times": {"this_property": ["Our DFT code, r²SCAN+rVV10 single point with Bader charges (58 atoms, 36 k-points): 78 s on 16 vCPUs (AMD EPYC)."]}}